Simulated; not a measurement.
{"step": "RhO(hfac)* → RhO* + hfac*", "abbreviations": {"hfac": "hexafluoroacetylacetonate, C5HO2F6"}, "face": "Rh(211)", "about": "Part of a network of reactions for the thermal atomic layer deposition of Rh on itself. The slab was cut from the crystal at rev-vdW-DF2's lattice (a = 3.811 Å), and is 8.4 Å thick, with its lowest 50% of atoms held. It has (111) terraces three atoms wide, between (100) steps. In rev-vdW-DF2's tests of this slab with Cl, CO and an adatom, a finer k-mesh than the energies' moved an energy of adsorption by up to 0.02 eV (1.3%), a wider cell (where the site was the same) by 0.006 eV (0.4%), and more held layers by 0.03 eV (1.7%), where the percentages are of those energies' mean size. The clean slab has no moment in rev-vdW-DF2, but r²SCAN+rVV10 has a magnetic state that is 2 meV an atom lower, which isn't used.", "method": "Plane-wave PAW DFT in our DFT code. rev-vdW-DF2 made the structures and vibrations, from starts that learned potentials proposed, and r²SCAN+rVV10, optB88-vdW and RPBE are single points on those structures. optB88-vdW is close kin to rev-vdW-DF2, so their agreement shows little, and RPBE has no dispersion, so it binds large fragments too weakly. A star marks what is adsorbed. Each fragment is alone in its cell on a clean face, where a film that grows is crowded and rough. Energies are electronic, with no zero-point energy unless they say so. The slab is Rh120, with its lowest 60 atoms held, in a cell of 1.78 nm² by 25 Å, with a dipole correction. Its k-mesh is 2×2 shifted for structures and 2×2 shifted for energies, which are extrapolated from a Gaussian smearing of 0.2 eV. Each energy had a search for lower electronic states. rev-vdW-DF2's also tested for a magnet, and the other methods have spin only where it found one. Wavenumbers are with the slab held still, so by the reduced mass the stretch of a bond to one of its atoms is too low, by up to about half where that atom is much the lighter. Reactants and products are each at their lowest found, and apart, from runs that aren't among those timed here. Atoms count as bonded within 1.22 times the sum of their covalent radii plus 0.1 Å, and hollows of different stacking aren't told apart.", "search": "The learned potential PET-MAD began 32 scans, and refined the lowest, which it also tried at 24 other places. Another learned potential climbed from 32 copies of the lowest tops. DFT tried 2 of the lowest paths, and a lower one may exist. Moves between sites and conformers are taken to be faster than the step. One calculator jumped between all these structures, which is the likely cause of any warning on its trajectory's energy.", "known_errors": ["Against 15 barriers of small molecules on Ru, Rh, Ir and NiAl, derived from measurements (three are those of functionals that match molecular beams, one of them RPBE), the mean absolute error was 0.41 eV (46% of the mean size) in rev-vdW-DF2, 0.50 (55%) in r²SCAN+rVV10, 0.35 (39%) in optB88-vdW and 0.16 (18%) in RPBE. On average rev-vdW-DF2 put the 7 from the gas 0.56 eV (77%) too low, the 5 splittings on the surface 0.29 eV (31%) too low and the 3 recombinations 0.28 eV (22%) too high. In rev-vdW-DF2, 29 differences between them of over 0.2 eV (0.87 on average) were 58% off, and 86% had the right sign. So rev-vdW-DF2 missed our pass mark (0.2 eV and 25%, with differences under 50% off and 85% right in sign). RPBE met it. Trends between faces are barely tested. No measured case had a halogen, a precursor or a large ligand, or was on Mo or a silicide.", "In all 26 whole reactions that were checked against tabulated enthalpies (of metal halides, carbonyls and RuO₄), all four methods put the way from the gaseous precursor to the film too far uphill, by a mean 1.6 to 1.9 eV a molecule (47% to 57% of the mean size). Their spread doesn't show this error, and how it's shared among the steps is unknown.", "A random 162 steps were searched again on PET-MAD alone, about three times as hard and from another seed. In rev-vdW-DF2 its top was over 0.1 eV lower (about 14% of a typical barrier) in 24, and that much higher in 11. Only 10 of the lower ones were converged saddles that lead to the products, and those were at most 0.5 eV lower.", "As a test of the program alone, VASP made r²SCAN+rVV10 single points on the same structures for 1099 steps of smaller fragments without spin. Its barriers differed from our DFT code's by a mean 0.004 eV (0.6% of their mean size), and by at most 0.03."], "outcome": "The top is a saddle that was converged on DFT's forces, with a negative curvature along its mode. DFT relaxations from its two sides gave the structures before and after it. Those could stop at 0.05 eV/Å, so either may be a shelf and no true minimum. The saddle's mode hardly changes the reacting Rh–O distance, so it's mainly another motion, such as a turn, a slide or an approach to the slab.", "top_above_the_reactants_eV": {"rev-vdW-DF2": 0.66, "r²SCAN+rVV10": 0.7, "optB88-vdW": 0.6, "RPBE": 0.2, "range": "0.50 eV, 93% of their mean size (0.10 eV without RPBE)"}, "reaction_energy_eV": {"rev-vdW-DF2": -0.13, "r²SCAN+rVV10": -0.18, "optB88-vdW": -0.1, "RPBE": -0.01, "range": "0.17 eV, 162% of their mean size (0.08 eV without RPBE)", "signs": "too near zero to tell"}, "rates": {"about": "By transition-state theory, at kT/h over the highest in free energy of the top and the two sides, with no tunnelling, diffusion or count of equivalent paths. Where two fragments meet, a constant is per site, and is to be multiplied by both coverages. The adsorbate's atoms vibrate harmonically on a rigid slab, with imaginary modes and those under 50 cm⁻¹ raised to that, which understates the entropy of what is loosely bound.", "°C": [200, 300, 400], "forward": {"rev-vdW-DF2_zero_point_change_to_the_top_eV": -0.01, "rev-vdW-DF2_prefactor_over_the_top_at_300_°C_per_s": "2.1e+13", "log10_rate_constant_per_s": {"rev-vdW-DF2": [6.3, 7.6, 8.5], "r²SCAN+rVV10": [5.9, 7.2, 8.2], "optB88-vdW": [6.9, 8.1, 8.9], "RPBE": [11.2, 11.6, 11.9], "range": [5.3, 4.4, 3.7], "range_without_RPBE": [1.0, 0.9, 0.7]}}, "backward": {"rev-vdW-DF2_zero_point_change_to_the_top_eV": -0.01, "rev-vdW-DF2_prefactor_over_the_top_at_300_°C_per_s": "3.1e+13", "log10_rate_constant_per_s": {"rev-vdW-DF2": [5.1, 6.6, 7.7], "r²SCAN+rVV10": [4.1, 5.8, 7.0], "optB88-vdW": [6.1, 7.4, 8.3], "RPBE": [11.2, 11.7, 12.0], "range": [7.1, 5.9, 5.0], "range_without_RPBE": [2.0, 1.6, 1.3]}}}, "in_rev-vdW-DF2": {"apart": {"RhO(hfac)*": "Rh to 5 Rh; O to 2 Rh; O to 1 Rh (×2); C to 1 Rh (×3)", "RhO*": "Rh to 5 Rh; O to 2 Rh", "hfac*": "O to 2 Rh (×2); C to 1 Rh (×3)"}, "along_the_path": {"before": {"eV_against_the_top_on_the_structures_mesh": -0.61, "parting_Rh1–O8_Å": 2.15, "bonded": "Rh to 5 Rh; O to 2 Rh; O to 1 Rh; C to 1 Rh (×2)"}, "top": {"eV_against_the_top_on_the_structures_mesh": 0.0, "parting_Rh1–O8_Å": 3.68, "bonded": "Rh to 5 Rh; O to 2 Rh; O to 1 Rh; C to 1 Rh (×3)"}, "after": {"eV_against_the_top_on_the_structures_mesh": -0.07, "parting_Rh1–O8_Å": 4.22, "bonded": "Rh to 5 Rh; O to 2 Rh; O to 1 Rh (×2); C to 1 Rh (×3)"}}, "at_the_top": {"bonds_to_the_slab_Å": {"Rh1–Rh(s)": [2.56, 2.56, 2.62, 2.62, 2.64], "O2–Rh(s)": [2.0, 2.0], "O3–Rh(s)": [2.06], "C4–Rh(s)": [2.15], "C5–Rh(s)": [2.18], "C7–Rh(s)": [2.29]}, "own_bonds_Å": {"Rh1–O2": 2.0, "O3–C4": 1.3, "C4–C5": 1.47, "C5–C7": 1.46, "C7–O8": 1.25, "C7–C9": 1.55, "C9–F10": 1.35, "C9–F11": 1.34, "C9–F12": 1.37, "C4–C13": 1.54, "C13–F14": 1.35, "C13–F15": 1.36, "C13–F16": 1.36}, "bader_charge_e": -1.27, "bader_charges_e": {"Rh1": 0.3, "O2": -0.75, "O3": -0.97, "C4": 0.68, "C5": -0.11, "C7": 0.86, "O8": -1.04, "C9": 1.72, "F10": -0.64, "F11": -0.61, "F12": -0.63, "C13": 1.74, "F14": -0.64, "F15": -0.64, "F16": -0.61}, "work_function_eV": {"clean": 5.14, "with_it": 5.62}, "d_band_centre_of_the_bonded_atoms_when_clean_eV": -1.72, "largest_move_of_a_slab_atom_Å": 0.13, "wavenumbers_cm-1": "30i 27 36 50 52 55 69 85 106 115 143 168 174 209 219 240 289 313 324 336 364 379 409 419 476 500 516 536 547 611 632 676 710 761 822 883 973 1046 1062 1072 1102 1112 1178 1214 1340 1386 1495 3081", "structure_Å": "Rh1 0.00 0.00 0.72; O2 -1.80 -0.37 1.52; O3 4.20 -0.59 2.05; C4 5.21 0.22 2.01; C5 5.08 1.68 1.99; H6 6.02 2.23 2.12; C7 3.86 2.38 2.37; O8 2.70 1.91 2.35; C9 4.04 3.77 3.04; F10 5.26 4.32 2.85; F11 3.83 3.67 4.36; F12 3.11 4.67 2.56; C13 6.54 -0.32 2.58; F14 6.73 -1.62 2.28; F15 7.62 0.38 2.13; F16 6.52 -0.20 3.93; Rh(s) -0.17 1.37 -1.42; Rh(s) 0.39 -1.33 -1.42; Rh(s) 2.20 0.45 -0.67; Rh(s) -2.38 0.91 0.11; Rh(s) -1.83 -1.78 0.11; Rh(s) 4.65 -0.45 0.05; Rh(s) 4.14 2.23 0.10"}}, "notes": ["Whatever has over nine atoms other than H is in a wider cell than the rest. Each energy is taken against its own cell's clean slab."], "run_times": ["a search for a fragment's poses with the learned potential PET-MAD (136 atoms): 1,131 s on 16 vCPUs (AMD EPYC).", "a search for a step's saddles with the learned potential PET-MAD (136 atoms): 3,845 s on 16 vCPUs (Intel Xeon).", "rev-vdW-DF2 search for a saddle and its ends in our DFT code, with the learned potential PET-MAD choosing the steps, 2 runs (136 atoms): 2,383 to 4,557 s each on 16 vCPUs (Intel Xeon).", "rev-vdW-DF2 relaxation of a slab in our DFT code (120 atoms): 124 s on 16 vCPUs (AMD EPYC).", "rev-vdW-DF2 single point on a slab in our DFT code, with a search for lower electronic states, 3 runs (120 to 136 atoms): 351 to 678 s each on 16 vCPUs (AMD EPYC, Intel Xeon).", "r²SCAN+rVV10 single point on a slab in our DFT code, with a search for lower electronic states, 2 runs (120 to 136 atoms): 295 to 381 s each on 16 vCPUs (AMD EPYC, Intel Xeon).", "optB88-vdW single point on a slab in our DFT code, with a search for lower electronic states, 2 runs (120 to 136 atoms): 85 to 228 s each on 16 vCPUs (AMD EPYC, Intel Xeon).", "RPBE single point on a slab in our DFT code, with a search for lower electronic states, 2 runs (120 to 136 atoms): 91 to 174 s each on 16 vCPUs (AMD EPYC, Intel Xeon).", "searches for saddles and their ends with a learned potential, and not DFT (136 atoms): 38 s on one shared H100.", "rev-vdW-DF2 force constants of an adsorbate by finite differences in our DFT code, 3 runs (136 atoms): 1,769 to 3,589 s each on 16 vCPUs (AMD EPYC, Intel Xeon)."]}